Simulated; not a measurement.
{"property": "capture of carriers at a defect's level", "host": "SiGe, ordered as zinc blende (the real alloy is random)", "formula": "SiGe", "space_group": "F-43m", "defect": "P on a site of Si next to a vacancy of Ge", "symbol": "P_Si–v_Ge", "level": "(0/-1)", "series": ["Capture at the levels of P_Si–v_Ge in SiGe, ordered as zinc blende (the real alloy is random)", "Capture at the (0/-1) level of P_Si in SiGe, ordered as zinc blende (the real alloy is random), alone and with a neighbouring defect", "Capture at the (0/-1) level of v_Ge in SiGe, ordered as zinc blende (the real alloy is random), alone and with a neighbouring defect"], "method": "Every value is calculated by DFT, and not measured, in our plane-wave PAW DFT code. Each is under its method's name: the screened hybrid HSE06; DD-r²SCAN, which is r²SCAN with a share of 1/ε∞ = 0.081 of unscreened exact exchange; the middle-range hybrid HISS; or plain r²SCAN, whose gap is too narrow. The cell has 216 sites, on r²SCAN's lattice, with a shifted 2×2×2 k-mesh and smooth cutoffs centred on 360 eV (HSE06 and HISS) and 390 eV (DD-r²SCAN and r²SCAN). The defect's runs and the band edges take large frozen cores for Ge. Each charge's start came from a search of many sites, shapes and spins in r²SCAN and HSE06, on an earlier build. HSE06 relaxed those starts. To find two states that a downhill path joins, one charge's structure is then given the other charge and relaxed. Each method relaxed both states at those spins, and followed each along the line through the minima, with closed shells kept unpolarised. Lower electronic states were searched for at both minima's structures, and not at the other points. The points take a looser SCF tolerance than the default, which moved a test's energy by under 0.2 meV. Where the carrier leaves its orbital on the defect, the difference of the two curves is extended as a straight line. Levels have Kumagai and Oba's correction (Phys. Rev. B 89, 195205), and count from that method's own band edges. Cross-sections follow Alkauskas, Yan and Van de Walle (Phys. Rev. B 90, 075202), on each method's anharmonic curves. All take HSE06's electron–phonon coupling with the bands within 26 meV of the edge, uncorrected for the cell's charge, and a point charge's Sommerfeld factor at HSE06's harmonic mean mass. That analysis is by our own code. There is no spin–orbit coupling, dispersion term, vibrational entropy or narrowing of the gap by vibrations.", "lab_check": {"result": "This kind missed most of the marks that were set before it was compared with measurements. Only its levels passed. The figures are HSE06's, mostly for Si, Ge and GaN, and no gate oxide or silicon nitride was checked.", "levels": "Passed in HSE06 and DD-r²SCAN, and missed in the other two. 55 of 57 were found, and missed by 0.13 eV on average (10% of the gap), and by up to 0.67. DD-r²SCAN's missed by 0.13, HISS's by 0.18 and r²SCAN's by 0.28. Differences within a host missed by 0.14 eV, which is 90% of their mean size, though those over 0.2 eV had the right sign in 93% of pairs. The only three in oxides (Ga₂O₃ and ZnO) were all about 0.4 eV too shallow (34 to 71% of their depth). HSE06's gaps of GaN and AlN are 8% too narrow, and the other hybrids' 5 to 16% too wide. Oxides' gaps may be further off.", "relaxation_energies": "Missed. 20 were too large by 0.17 eV on average (53% of the measured mean), as an offset and not a factor, and the other hybrids' were larger still. In GaN about 0.07 eV of that comes from how the measured ones are defined. Changes within a host were good to 28%, and those over 0.1 eV had the right sign in 96% of pairs. Ten phonon energies were 37% too low, largely as they leave out the ions beyond the cell.", "light": "Missed. All 16 energies were too low, by 0.45 eV on average (17%; DD-r²SCAN's missed by 12% and HISS's by 11%) and by up to 1.3 in ZnO, though changes over 0.2 eV within a host all had the right sign. Ten widths in GaN were within 11% on average, but their order was unreliable.", "cross_sections": "Missed badly. 30 of 44 got a value. The 16 that release under three times their relaxation energy were off by a median factor of 10, and by up to 10⁵. The other 14 were off by a median factor of about 6,000, and by up to 10¹⁰ or more, nearly all too low, as were all 7 at attractive centres.", "barriers": "Missed. The cross-sections' own had a value for only 11, which missed by 0.02 eV on average, or as much as their size. Of the 16 classical barriers on the curves, 8 were under 0.1 eV, and the rest were 0.12 to 2.3 eV. So a high barrier or a small cross-section here doesn't show that the real capture is slow."}, "known_error": "A random sample, of 69 levels of 25 defects, was repeated in HSE06 in a cell about twice as large, at one k-point. In gaps over 2 eV the levels moved by 0.3% of the gap on average, the relaxation energies by 1.5% of their mean and the barriers by 5% of theirs. In narrower gaps those were 1.3%, 7% and 27%, the last mostly in a few cases. Cross-sections typically moved under twofold, but at worst by over 10⁵ (in Ge). By the later, fuller set of those repeats, about one in nine distances between the minima, and one in seven Huang–Rhys factors, moved by 10% or more. Searching 26 crossings in all coordinates changed their barriers by about 20% of their mean, and lowered 5 by over 0.1 eV. In a small cell, VASP's HSE06 repeated 172 sums of the two relaxation energies to 0.3% of their mean in the wider gaps, and to 0.5% in the narrower. In one more it ended in another electronic state, and was 55% higher. A barrier that rests on an extended curve is rough. Searching 61 defects again, with three times the random moves, found a lower state at 7 of their 183 stable charges (4%).", "definitions": "Q is the mass-weighted distance along the straight line from the higher charge's minimum (x = 0) to the lower's (x = 1). A charge's relaxation energy is its energy at the other's structure above its own minimum. Its phonon energy is from the cell's curvature along Q about that minimum, and its Huang–Rhys factor counts the phonons in its relaxation. A barrier on the curves is the least classical energy at which the two states meet, with the carrier at its band's edge. Tunnelling or a crossing off the line can make a real activation energy far lower, and a repulsive centre's field adds to it. Marcus's is (released − λ)²/4λ, for the mean relaxation energy λ, where the two are within twofold. A capture is inverted if it releases more than the final charge's relaxation energy. Light's energies are vertical ones, between the level and that band's edge. They're given where they lie in the gap and both charges keep the carrier on the defect, and don't show that it glows. A width is at half height, for a Gaussian. It takes one vibration along the line for all those in the cell, and so is narrower than they would give wherever soft and stiff ones both take part. A cross-section is for direct capture by many phonons alone, into one final structure, and is the coefficient over √(3kT/m), with the density-of-states mass. It leaves out capture through excited or hydrogen-like states, other vibrations, Auger capture and light, so a real one can be far larger. The carrier is taken to be in its band, though many oxides trap holes by themselves. A host's atom between the sites, with an empty site beside it, has sometimes just swung aside by about 1 Å, with its bonds whole. A small v is a vacancy.", "notes_with_values_in_HSE06_unless_they_name_another_method": ["Some of these results are doubtful; see the notes after them."], "band_gap_eV": {"HSE06": 1.09, "DD-r²SCAN": 1.1, "HISS": 1.35, "r²SCAN": 0.77}, "level_above_valence_band_eV": {"HSE06": 0.39, "DD-r²SCAN": 0.43, "HISS": 0.75, "r²SCAN": 0.23}, "distance_between_the_minima_u½Å": {"HSE06": 5.65, "DD-r²SCAN": 5.64, "HISS": 5.82, "r²SCAN": 5.46}, "longest_move_of_an_atom_Å": {"HSE06": 0.55, "DD-r²SCAN": 0.56, "HISS": 0.56, "r²SCAN": 0.55}, "states": [{"charge": 0, "net_spin_μB": 1, "structure_in_HSE06": "One P lies on a 4-fold site of Si, with 3 Ge at 2.37 to 2.38 Å. A 4-fold site of Ge is empty, 2.31 Å from the P.", "relaxation_is_a_rough_one_from_an_extended_curve_in": "DD-r²SCAN and r²SCAN", "relaxation_energy_eV": {"HSE06": 0.18, "DD-r²SCAN": 0.23, "HISS": 0.39, "r²SCAN": 0.13}, "phonon_energy_meV": {"HSE06": 13, "DD-r²SCAN": 13, "HISS": 15, "r²SCAN": 12}, "Huang_Rhys_factor": {"HSE06": 14.0, "DD-r²SCAN": 18.0, "HISS": 26.0, "r²SCAN": 11.0}}, {"charge": -1, "net_spin_μB": 0, "structure_in_HSE06": "One P lies on a 4-fold site of Si, with 3 Ge at 2.37 to 2.38 Å. A 4-fold site of Ge is empty, 2.32 Å from the P.", "relaxation_energy_eV": {"HSE06": 0.39, "DD-r²SCAN": 0.4, "HISS": 0.39, "r²SCAN": 0.34}, "phonon_energy_meV": {"HSE06": 17, "DD-r²SCAN": 16, "HISS": 17, "r²SCAN": 16}, "Huang_Rhys_factor": {"HSE06": 23.0, "DD-r²SCAN": 24.0, "HISS": 24.0, "r²SCAN": 21.0}}], "electron_capture": {"reaction": "P_Si–v_Ge(0) + e⁻ → P_Si–v_Ge(-1)", "centre": "neutral", "energy_released_eV": {"HSE06": 0.7, "DD-r²SCAN": 0.67, "HISS": 0.6, "r²SCAN": 0.55}, "barrier_rests_on_an_extended_curve_in": "r²SCAN", "barrier_on_the_curves_eV": {"HSE06": "not found, as the level stops moving", "DD-r²SCAN": "not found, as the level stops moving", "HISS": 0.94, "r²SCAN": 1.9}, "Marcus's_barrier_eV": {"DD-r²SCAN": 0.1, "HISS": 0.03}, "emitted_light_eV": {"HSE06": 0.31, "DD-r²SCAN": 0.27, "HISS": 0.21, "r²SCAN": 0.21}, "its_width_at_0_K_eV": {"HSE06": 0.07, "DD-r²SCAN": 0.07, "HISS": 0.08, "r²SCAN": 0.06}, "absorbed_light_that_frees_the_carrier_eV": {"HSE06": 0.88, "HISS": 1.0}, "direct_multiphonon_cross_section_at_300_K_cm²": {"HISS": 2.7e-20, "r²SCAN": 1.6e-24}, "in_HSE06": {"coupling_eV_per_u½Å": 0.006, "coupling_taken_at": "P_Si–v_Ge(-1)", "Sommerfeld_factor_at_300_K": 1.0}}, "hole_capture": {"reaction": "P_Si–v_Ge(-1) + h⁺ → P_Si–v_Ge(0)", "centre": "attractive", "energy_released_eV": {"HSE06": 0.39, "DD-r²SCAN": 0.43, "HISS": 0.75, "r²SCAN": 0.23}, "barrier_rests_on_an_extended_curve_in": "HSE06, DD-r²SCAN and r²SCAN", "barrier_on_the_curves_eV": {"HSE06": "0.4 to 2.5, by where the extension begins", "DD-r²SCAN": "0.1 to 0.4, by where the extension begins", "HISS": "not found, as the level stops moving", "r²SCAN": "0.0 to 0.1, by where the extension begins"}, "Marcus's_barrier_eV": {"DD-r²SCAN": 0.01, "HISS": 0.08}, "emitted_light_eV": {"HSE06": 0.21, "HISS": 0.35}, "its_width_at_0_K_eV": {"HSE06": 0.04, "HISS": 0.06}, "absorbed_light_that_frees_the_carrier_eV": {"HSE06": 0.78, "DD-r²SCAN": 0.83, "HISS": 1.14, "r²SCAN": 0.56}, "no_cross_section": "The curves give none."}, "agreement_between_methods": {"the_level_lies": {"in the gap's lower half": "HSE06, DD-r²SCAN and r²SCAN", "in the gap's upper half": "HISS"}, "the_electron's_capture_is": {"inverted": "HSE06, DD-r²SCAN, HISS and r²SCAN"}, "the_hole's_capture_is": {"inverted": "HSE06, DD-r²SCAN, HISS and r²SCAN"}, "range_of_λ_among_the_hybrids_as_percent_of_its_mean": 33}, "atoms_in_HSE06": {"orbital_that_takes_the_carrier": "By Löwdin's projections at x = 0.4 and one k-point, which can make like atoms differ, it has 36% on Si3 (mostly p) and 8% on Si1 (mostly p), and 15% on the half of the atoms that is furthest from the defect.", "bonds_and_near_distances_that_change_most_Å_from_0_to_-1": ["Si2–Si3 3.614 → 2.692", "Si2–P1 3.608 → 3.332", "Ge5–Si2 2.439 → 2.658", "Si3–P1 3.839 → 3.682", "Ge7–Si3 2.398 → 2.521", "Ge4–Si2 2.567 → 2.658", "Si2–Ge6 2.423 → 2.485", "Ge5–Si4 2.427 → 2.487", "Ge7–Si5 2.412 → 2.468"], "shortest_distances_between_a_vacancy's_neighbours_Å": ["Si–Si 2.83 → 2.69 (3.92 in the perfect crystal)", "Si–Si 3.61 → 2.69 (3.92 in the perfect crystal)", "Si–P 3.61 → 3.33 (3.92 in the perfect crystal)", "Si–Si 3.61 → 3.55 (3.92 in the perfect crystal)", "Si–P 3.61 → 3.68 (3.92 in the perfect crystal)", "Si–P 3.84 → 3.68 (3.92 in the perfect crystal)"], "columns": "atom | place at x = 0, in Å from the defect's middle | move to x = 1, in Å | moments at x = 0 and 1, in μB", "nearest_atoms": ["P1 | 0.67 -0.67 -0.67 | 0.02 0.01 0.00 | 0.01 0.00", "Si1 | -1.69 2.04 -0.31 | -0.05 0.06 -0.11 | 0.03 0.00", "Si2 | 0.31 2.04 1.69 | -0.36 -0.40 -0.06 | 0.03 0.00", "Ge1 | -0.57 -2.11 -2.09 | 0.01 0.02 0.00 | 0.00 0.00", "Ge2 | 2.09 -2.11 0.57 | 0.01 0.01 0.02 | 0.00 0.00", "Si3 | -2.05 -0.67 2.05 | 0.31 0.26 0.04 | 0.45 0.00", "Ge3 | 2.10 0.58 -2.10 | 0.01 0.01 -0.01 | 0.01 0.00", "Ge4 | 1.88 0.70 3.22 | -0.03 -0.01 0.02 | 0.01 0.00", "Ge5 | 2.02 3.41 0.63 | -0.18 -0.18 0.05 | 0.02 0.00", "Ge6 | -0.72 3.44 3.38 | -0.04 -0.12 -0.06 | 0.00 0.00", "Ge7 | -3.41 -2.10 0.69 | 0.17 0.18 0.05 | 0.04 0.00", "Si4 | 3.44 4.79 2.03 | -0.08 -0.09 -0.04 | 0.01 0.00", "Si5 | -4.82 -3.49 2.06 | 0.10 0.10 -0.01 | 0.04 0.00"]}, "curves_in_HSE06": {"columns": "x | Q in u½Å | the cell's energy in eV above its own minimum, of P_Si–v_Ge(0) | of P_Si–v_Ge(-1). Brackets mark a point that the curve leaves out, as one charge's electrons are changing their state there or before it, and a dash one that wasn't obtained.", "points": ["-1.67 | -9.43 | 2.597 | (3.261)", "-1.25 | -7.07 | 1.406 | (1.990)", "-0.86 | -4.83 | 0.618 | 1.142", "-0.54 | -3.03 | 0.225 | 0.711", "0.00 | 0.00 | 0.000 | 0.386", "0.20 | 1.13 | 0.021 | 0.295", "0.40 | 2.26 | 0.070 | 0.198", "0.60 | 3.39 | 0.118 | 0.107", "0.80 | 4.52 | 0.149 | 0.033", "1.00 | 5.65 | 0.182 | 0.000", "1.43 | 8.09 | (0.595) | 0.355", "1.53 | 8.67 | (0.872) | 0.627", "1.72 | 9.71 | (1.720) | 1.470", "1.87 | 10.57 | (2.941) | 2.689"]}, "host_crystal": {"primitive_cell_Å": ["2.7734 -2.7734 0.0000", "-2.7734 0.0000 -2.7734", "2.7734 2.7734 0.0000"], "supercell_matrix": [[3, 6, 3], [3, 0, 3], [3, 0, -3]], "nearest_image_Å": 16.6, "means_over_directions_in_HSE06": {"optical_permittivity": 12.37, "static_permittivity": 12.4}, "masses_of_one_band_and_valley_in_HSE06": {"electron": {"density_of_states": 0.33, "harmonic_mean": 0.26}, "hole": {"density_of_states": 0.46, "harmonic_mean": 0.16}}}, "notes_on_the_results": {"notes_with_values_in_HSE06_unless_they_name_another_method": ["The search for starts, in HSE06 or r²SCAN, met a state well under its own lowest P_Si–v_Ge(0), at this charge or another, in which the host had rearranged further or another defect had formed. That state wasn't taken as a start.", "The search for starts, in HSE06 or r²SCAN, met a state well under its own lowest P_Si–v_Ge(-1), at this charge or another, in which the host had rearranged further or another defect had formed. That state wasn't taken as a start.", "At the other charge's structure P_Si–v_Ge(-1) has a lower electronic state than the one whose values are given: by 0.08 eV in DD-r²SCAN (net spin 2 μB).", "In HSE06 and DD-r²SCAN the level stops moving along the line before it reaches the conduction band. An excited state, which an extended curve may follow, or other motions could still take it there, so this doesn't show that electrons are captured slowly.", "In HISS the level stops moving along the line before it reaches the valence band. An excited state, which an extended curve may follow, or other motions could still take it there, so this doesn't show that holes are captured slowly.", "In HISS the carrier moves to other atoms on the way to the valence band, and the curves follow it. Its first orbital might still reach the band."]}, "run_times": ["HSE06 relaxation and search for lower electronic states in our DFT code, 3 runs (215 atoms): 36 to 77 s each on one H100.", "HSE06 in our DFT code: both charges' relaxations, the points of both curves, and the searches for lower electronic states (215 atoms): 388 s on one H100.", "HSE06 relaxation of the perfect supercell, and band edges in the primitive cell, in our DFT code (216 atoms): 20 s on one H200.", "HSE06 electron–phonon couplings with the band edges in our DFT code (215 atoms): 294 s on one H100.", "DD-r²SCAN in our DFT code: both charges' relaxations, the points of both curves, and the searches for lower electronic states (215 atoms): 788 s on one H100.", "DD-r²SCAN relaxation of the perfect supercell, and band edges in the primitive cell, in our DFT code (216 atoms): 28 s on one H200.", "HISS in our DFT code: both charges' relaxations, the points of both curves, and the searches for lower electronic states (215 atoms): 469 s on one H100.", "HISS relaxation of the perfect supercell, and band edges in the primitive cell, in our DFT code (216 atoms): 24 s on one H200.", "r²SCAN in our DFT code: both charges' relaxations, the points of both curves, and the searches for lower electronic states (215 atoms): 4,552 s on 32 vCPUs (Intel Xeon 6975P-C).", "r²SCAN relaxation of the perfect supercell, and band edges in the primitive cell, in our DFT code (216 atoms): 45 s on 32 vCPUs (AMD EPYC)."]}